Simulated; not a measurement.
{"step": "CH2OH* → CHOH* + H*", "face": "IrSi(011)", "about": "Part of a network of reactions for the thermal atomic layer deposition of IrSi on itself. The slab was cut from the crystal at rev-vdW-DF2's lattice (a = 5.556, b = 3.295, c = 6.265 Å), and is 7.4 Å thick, with its lowest 50% of atoms held and Si outermost. In rev-vdW-DF2 it had the lowest surface energy, by only 1 to 3%, of 38 endings of 9 low-index faces that aren't polar, each in its smallest cell, at chemical potentials midway between those of the film's equilibria with its two neighbouring solids. In rev-vdW-DF2's tests of this slab with Cl, CO and an adatom, a finer k-mesh than the energies' moved an energy of adsorption by up to 0.03 eV (1.6%), and more held layers by 0.07 eV (4.1%), where the percentages are of those energies' mean size.", "method": "Plane-wave PAW DFT in our DFT code. rev-vdW-DF2 made the structures and vibrations, from starts that learned potentials proposed, and r²SCAN+rVV10, optB88-vdW and RPBE are single points on those structures. optB88-vdW is close kin to rev-vdW-DF2, so their agreement shows little, and RPBE has no dispersion, so it binds large fragments too weakly. A star marks what is adsorbed. Each fragment is alone in its cell on a clean face, where a film that grows is crowded and rough. Energies are electronic, with no zero-point energy unless they say so. The slab is Ir48Si48, with its lowest 48 atoms held, in a cell of 1.57 nm² by 22.5 Å, with a dipole correction. Its k-mesh is 2×2 shifted for structures and 2×2 shifted for energies, which are extrapolated from a Gaussian smearing of 0.2 eV. Each energy had a search for lower electronic states. rev-vdW-DF2's also tested for a magnet, and the other methods have spin only where it found one. Wavenumbers are with the slab held still, so by the reduced mass the stretch of a bond to one of its atoms is too low, by up to about half where that atom is much the lighter. Reactants and products are each at their lowest found, and apart, from runs that aren't among those timed here. Atoms count as bonded within 1.22 times the sum of their covalent radii plus 0.1 Å, and hollows of different stacking aren't told apart.", "search": "The learned potential PET-MAD began 18 scans and 40 guesses with the bonds half made, and refined the lowest, which it also tried at 24 other places. Another learned potential climbed from 32 copies of the lowest tops. DFT tried 2 of the lowest paths, and a lower one may exist. Moves between sites and conformers are taken to be faster than the step. One calculator jumped between all these structures, which is the likely cause of any warning on its trajectory's energy.", "known_errors": ["Against 15 barriers of small molecules on Ru, Rh, Ir and NiAl, derived from measurements (three are those of functionals that match molecular beams, one of them RPBE), the mean absolute error was 0.41 eV (46% of the mean size) in rev-vdW-DF2, 0.50 (55%) in r²SCAN+rVV10, 0.35 (39%) in optB88-vdW and 0.16 (18%) in RPBE. On average rev-vdW-DF2 put the 7 from the gas 0.56 eV (77%) too low, the 5 splittings on the surface 0.29 eV (31%) too low and the 3 recombinations 0.28 eV (22%) too high. In rev-vdW-DF2, 29 differences between them of over 0.2 eV (0.87 on average) were 58% off, and 86% had the right sign. So rev-vdW-DF2 missed our pass mark (0.2 eV and 25%, with differences under 50% off and 85% right in sign). RPBE met it. Trends between faces are barely tested. No measured case had a halogen, a precursor or a large ligand, or was on Mo or a silicide.", "A random 162 steps were searched again on PET-MAD alone, about three times as hard and from another seed. In rev-vdW-DF2 its top was over 0.1 eV lower (about 14% of a typical barrier) in 24, and that much higher in 11. Only 10 of the lower ones were converged saddles that lead to the products, and those were at most 0.5 eV lower.", "As a test of the program alone, VASP made r²SCAN+rVV10 single points on the same structures for 1099 steps of smaller fragments without spin. Its barriers differed from our DFT code's by a mean 0.004 eV (0.6% of their mean size), and by at most 0.03."], "outcome": "The top is a saddle that was converged on DFT's forces, with a negative curvature along its mode. DFT relaxations from its two sides gave the structures before and after it. Those could stop at 0.05 eV/Å, so either may be a shelf and no true minimum.", "top_above_the_reactants_eV": {"rev-vdW-DF2": 0.59, "r²SCAN+rVV10": 0.66, "optB88-vdW": 0.6, "RPBE": 0.52, "range": "0.14 eV, 24% of their mean size (0.07 eV without RPBE)"}, "reaction_energy_eV": {"rev-vdW-DF2": 0.16, "r²SCAN+rVV10": 0.2, "optB88-vdW": 0.23, "RPBE": 0.17, "range": "0.07 eV, 37% of their mean size (0.07 eV without RPBE)", "signs": "agree"}, "rates": {"about": "By transition-state theory, at kT/h over the highest in free energy of the top and the two sides, with no tunnelling, diffusion or count of equivalent paths. Where two fragments meet, a constant is per site, and is to be multiplied by both coverages. The adsorbate's atoms vibrate harmonically on a rigid slab, with imaginary modes and those under 50 cm⁻¹ raised to that, which understates the entropy of what is loosely bound.", "°C": [200, 300, 400], "forward": {"rev-vdW-DF2_zero_point_change_to_the_top_eV": -0.15, "rev-vdW-DF2_prefactor_over_the_top_at_300_°C_per_s": "1.3e+13", "log10_rate_constant_per_s": {"rev-vdW-DF2": [8.4, 9.3, 9.9], "r²SCAN+rVV10": [7.6, 8.6, 9.4], "optB88-vdW": [8.3, 9.2, 9.8], "RPBE": [9.1, 9.9, 10.4], "range": [1.5, 1.3, 1.0], "range_without_RPBE": [0.8, 0.7, 0.5]}}, "backward": {"rev-vdW-DF2_zero_point_change_to_the_top_eV": -0.04, "rev-vdW-DF2_prefactor_over_the_top_at_300_°C_per_s": "8.5e+12", "log10_rate_constant_per_s": {"rev-vdW-DF2": [8.8, 9.5, 10.1], "r²SCAN+rVV10": [8.4, 9.2, 9.8], "optB88-vdW": [9.4, 10.0, 10.5], "RPBE": [9.6, 10.2, 10.6], "range": [1.2, 1.0, 0.8], "range_without_RPBE": [1.0, 0.8, 0.7]}}}, "in_rev-vdW-DF2": {"apart": {"CH2OH*": "C to 1 Ir; O to 1 Si", "CHOH*": "C to 2 Ir", "H*": "H to 1 Ir"}, "along_the_path": {"before": {"eV_against_the_top_on_the_structures_mesh": -0.54, "parting_C1–H3_Å": 1.11, "bonded": "C to 1 Si"}, "top": {"eV_against_the_top_on_the_structures_mesh": 0.0, "parting_C1–H3_Å": 1.65, "bonded": "C to 1 Si; H to 1 Ir"}, "after": {"eV_against_the_top_on_the_structures_mesh": -0.06, "parting_C1–H3_Å": 2.23, "bonded": "C to 1 Si; H to 1 Ir"}}, "at_the_top": {"bonds_to_the_slab_Å": {"C1–Si(s)": [1.88], "H3–Ir(s)": [1.68]}, "own_bonds_Å": {"C1–H2": 1.1, "C1–O4": 1.33, "O4–H5": 1.0}, "bader_charge_e": -0.48, "bader_charges_e": {"C1": 0.02, "H2": 0.08, "H3": -0.05, "O4": -1.08, "H5": 0.55}, "work_function_eV": {"clean": 4.95, "with_it": 4.81}, "d_band_centre_of_the_bonded_atoms_when_clean_eV": -2.08, "largest_move_of_a_slab_atom_Å": 0.18, "wavenumbers_cm-1": "485i 85 111 280 333 556 645 676 926 1162 1239 1371 1709 3013 3177", "structure_Å": "C1 0.00 0.00 1.69; H2 -0.03 0.80 2.44; H3 1.13 0.90 0.91; O4 0.64 -1.07 2.14; H5 0.56 -1.81 1.47; Si(s) -1.08 -0.03 0.14; Ir(s) 0.94 1.15 -0.74"}}, "run_times": ["a search for a fragment's poses with the learned potential PET-MAD (101 atoms): 125 s on 16 vCPUs (AMD EPYC).", "a search for a step's saddles with the learned potential PET-MAD (101 atoms): 617 s on 16 vCPUs (AMD EPYC).", "rev-vdW-DF2 search for a saddle and its ends in our DFT code, with the learned potential PET-MAD choosing the steps (101 atoms): 2,069 s on 16 vCPUs (Intel Xeon).", "rev-vdW-DF2 relaxation of a slab in our DFT code (96 atoms): 55 s on 16 vCPUs (AMD EPYC).", "rev-vdW-DF2 single point on a slab in our DFT code, with a search for lower electronic states, 3 runs (96 to 101 atoms): 24 to 241 s each on 16 vCPUs (AMD EPYC).", "r²SCAN+rVV10 single point on a slab in our DFT code, with a search for lower electronic states, 2 runs (96 to 101 atoms): 119 to 126 s each on 16 vCPUs (AMD EPYC).", "optB88-vdW single point on a slab in our DFT code, with a search for lower electronic states, 2 runs (96 to 101 atoms): 24 to 42 s each on 16 vCPUs (AMD EPYC).", "RPBE single point on a slab in our DFT code, with a search for lower electronic states, 2 runs (96 to 101 atoms): 22 to 32 s each on 16 vCPUs (AMD EPYC).", "searches for saddles and their ends with a learned potential, and not DFT (101 atoms): 25 s on one shared H100.", "rev-vdW-DF2 force constants of an adsorbate by finite differences in our DFT code (101 atoms): 500 s on 16 vCPUs (AMD EPYC)."]}